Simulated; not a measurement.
{"formula": "Pb4ZrSb3O13", "space_group": "R3m", "property": "Mössbauer parameters", "of": {"nucleus": "121Sb"}, "method": {"name": "r²SCAN", "program": "dft", "known_error": "In our tests its isomer shifts missed 16 measured ones by 0.5 mm/s on average, and its quadrupole couplings missed 83 measured ones of various elements, three of them Sb's, by 10% in the median."}, "notes": ["The parameters are for atoms at rest. Velocities are for the γ ray of 37.13 keV. The coupling is eQVzz, for the ground level's tabulated quadrupole moment Q of −543 mb (Stone, IAEA, INDC(NDS)-0833, 2021).", "The isomer shift is against InSb, from the density at the nucleus by a straight line that is fitted to the measured shifts of 16 sites. In our tests that line put InSb itself at +0.47 mm/s, and not at zero. How well it ranks similar crystals hasn't been tested.", "Spin–orbit coupling is left out, which can move the gradients at and beside Pb and Sb. In our tests it moved some heavy elements' by next to nothing, and Bi's in Bi₂Se₃ by over half."], "values": {"sites": {"Sb": {"isomer_shift_mm_per_s": 6.88, "quadrupole_coupling_mm_per_s": 3.35, "Vzz_1e21_V_per_m2": -7.65, "asymmetry": 0.25, "Vzz_axis": "towards a neighbouring O"}}}, "structure": {"cell": {"a": 7.532, "c": 18.566}, "sites": [["Pb", "3a", 0, 0, 0], ["Pb", "9b", 0.1657, 0.8343, 0.8354], ["Zr", "3a", 0, 0, 0.5017], ["Sb", "9b", 0.1665, 0.8335, 0.3353], ["O", "3a", 0, 0, 0.1256], ["O", "9b", 0.1302, 0.8698, 0.6896], ["O", "9b", 0.1333, 0.8667, 0.4393], ["O", "9b", 0.1987, 0.8013, 0.2309], ["O", "9b", 0.2042, 0.7958, 0.9818]], "relaxed_in": "r²SCAN", "starting_structure": "a guess, made by putting other elements into another crystal's structure, and relaxing or resizing it with learned potentials"}, "ground_state": {"method": "r²SCAN", "program": "dft", "energy_above_hull_meV_per_atom": 17, "magnetic_order": "none"}, "notes_on_the_results": {"notes": ["By Löwdin's projections, Sb's valence shell holds 1.04 s and 1.75 p electrons, of which the p orbital along the axis of Vzz holds 0.59 electrons, and the two across it 0.58 each on average. These counts move charge from anions to cations, so they compare only between sites with like neighbours, and to about 0.03 electron. In our tests an imbalance of under 0.2 electron followed the gradient poorly. In a few test crystals an s electron was worth about −19 mm/s of shift, and a p electron +1.", "The remaining notes are on the crystal's structure and ground state.", "The ground state's Fermi level lies about 1.3 eV above a gap of about 2.1 eV, with 1 electron between them for every 21 atoms."]}, "run_times": {"this_property": ["r²SCAN single point with electric field gradients, 2 runs (21 atoms): 15 s (7×7×7 k-mesh) and 28 s (9×9×9 k-mesh) on 16 vCPUs (Intel Xeon).", "r²SCAN single point (21 atoms, 7×7×7 k-mesh): 31 s on 16 vCPUs (Intel Xeon).", "Together these used 20 vCPU-minutes."]}}